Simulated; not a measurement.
{"formula": "Ag2AlBO4", "space_group": "I-4", "property": "Raman spectrum", "method": {"name": "harmonic modes at Γ, from force constants, Born charges and Raman tensors by perturbation theory in r²SCAN, with Placzek's formula for a powder's areas at 532 nm and 300 K, off resonance", "program": "The DFT code, with our own scripts for the modes, their symmetries and their areas", "known_error": "In our tests on 40 insulators, half of 110 measured Raman lines were met within 1.4%, and nine in ten within 7%; the line of largest area was the one that is measured strongest in 8 of 10 crystals (whose spectra we took from memory), and no efficiency was set against a measured one."}, "notes": ["Strongest means of largest area. Widths aren't calculated, and a narrow line may stand taller.", "Only a few kinds of bond are examined in naming a mode's motion, so it may also stretch others.", "Stability away from Γ wasn't calculated.", "The remaining notes are on the crystal's structure and ground state.", "r²SCAN puts Cu's and Ag's filled d levels too high, so such a compound's gap is typically 0.8 to 1.5 eV too narrow, and can close."], "caution": "Some of these results are doubtful; see the notes after them.", "structure": {"cell": {"a": 4.837, "c": 7.427}, "sites": [["Ag", "2a", 0, 0, 0], ["Ag", "2c", 0, 0.5, 0.25], ["Al", "2b", 0, 0, 0.5], ["B", "2d", 0, 0.5, 0.75], ["O", "8g", 0.1141, 0.2762, 0.6354]], "relaxed_in": "r²SCAN", "starting_structure": "a calculated one from the Alexandria database"}, "values": {"lines_allowed_by_symmetry": 15, "strongest_line_cm-1": 919, "strongest_line_percent_of_area": 29, "strongest_line_efficiency_1e-9_per_cm_per_sr": 46, "total_efficiency_1e-9_per_cm_per_sr": 160, "lines": [{"frequency_cm-1": 79, "symmetry": "E", "area_percent_of_strongest": "<1", "kinetic_energy_and_motion": "Ag 90%"}, {"frequency_cm-1": 83, "symmetry": "B", "area_percent_of_strongest": 30, "kinetic_energy_and_motion": "Ag 100%"}, {"frequency_cm-1": 111, "symmetry": "B", "area_percent_of_strongest": 48, "kinetic_energy_and_motion": "O 43%, Ag 32%, Al 18%"}, {"frequency_cm-1": 161, "symmetry": "E", "area_percent_of_strongest": 29, "kinetic_energy_and_motion": "O 47%, Ag 31%, Al 16%"}, {"frequency_cm-1": 238, "symmetry": "E", "area_percent_of_strongest": 16, "kinetic_energy_and_motion": "O 83%; turns BO₄ groups"}, {"frequency_cm-1": 407, "symmetry": "A", "area_percent_of_strongest": 6, "kinetic_energy_and_motion": "O 100%; turns BO₄ groups"}, {"frequency_cm-1": 429, "symmetry": "B", "area_percent_of_strongest": 5, "kinetic_energy_and_motion": "O 60%, Al 40%"}, {"frequency_cm-1": 433, "symmetry": "A", "area_percent_of_strongest": 31, "kinetic_energy_and_motion": "O 100%; bends BO₄ groups"}, {"frequency_cm-1": 486, "symmetry": "E", "area_percent_of_strongest": "<1", "kinetic_energy_and_motion": "O 53%, Al 45%"}, {"frequency_cm-1": 512, "symmetry": "B", "area_percent_of_strongest": 3, "kinetic_energy_and_motion": "O 94%; bends BO₄ groups"}, {"frequency_cm-1": 740, "symmetry": "B", "area_percent_of_strongest": 52, "kinetic_energy_and_motion": "O 42%, B 32%, Al 26%; bends BO₄ groups"}, {"frequency_cm-1": 762, "symmetry": "E", "area_percent_of_strongest": 9, "kinetic_energy_and_motion": "O 49%, B 29%, Al 21%; bends BO₄ groups"}, {"frequency_cm-1": 872, "symmetry": "B", "area_percent_of_strongest": 11, "kinetic_energy_and_motion": "B 58%, O 40%; stretches B–O antisymmetrically"}, {"frequency_cm-1": 876, "symmetry": "E", "area_percent_of_strongest": 7, "kinetic_energy_and_motion": "B 59%, O 39%; stretches B–O antisymmetrically"}, {"frequency_cm-1": 919, "symmetry": "A", "area_percent_of_strongest": 100, "kinetic_energy_and_motion": "O 100%; stretches B–O symmetrically"}], "optical_modes_by_where_symmetry_allows_them": {"Raman": "3A", "Raman and infrared": "6B + 6E"}, "mean_electronic_permittivity": 4.17}, "ground_state": {"method": "r²SCAN", "program": "dft", "energy_above_hull_meV_per_atom": 71, "magnetic_order": "none"}, "notes_on_the_results": {"notes": ["In the vibration at 919 cm⁻¹, with the largest move of an atom taken as 0.1 Å, the first-order changes of length include +0.10 Å for B–O (1.48 Å long), −0.09 Å for Al–O (1.76 Å long) and −0.03 to 0.00 Å for Ag–O (2.38 to 2.45 Å long, and changing most at 2.45).", "For the three strongest lines, the sites with at least 15% of the kinetic energy are: O (100%) in the A line at 919 cm⁻¹; O (42%), B (32%) and Al (26%) in the B line at 740 cm⁻¹; O (43%), Al (18%) and Ag1 (17%) in the B line at 111 cm⁻¹. An element's sites are numbered in the structure's order.", "With a least direct gap of only 1.67 eV in r²SCAN, the Raman strengths are rough, and in our test a gap of 1.2 eV gave ZnO the wrong strongest line. They grow fast as a gap narrows, so any error in the gap shows in them, and a laser of 2.33 eV that is near the real gap, or above it, gives other strengths, by resonance.", "Polar modes are given at their transverse frequencies, with only the Raman area that is scattered within about 15 cm⁻¹ of those. Their longitudinal and oblique waves scatter at other frequencies, up to 997 cm⁻¹, and are left out of the lines, the total and the shares."]}, "run_times": {"this_property": ["r²SCAN DFPT Γ-point phonons, permittivity and Born charges with their ground state (8 atoms, 6×6×6 k-mesh, further k-points of its own for the field's response): 28 s on 16 vCPUs (AMD EPYC).", "r²SCAN DFPT Raman tensors and χ⁽²⁾ with their ground state (8 atoms, 5×5×5 k-mesh, 6×6×6 k-mesh for the density and further k-points of its own for the field's response): 75 s on 16 vCPUs (AMD EPYC).", "Together these used 27 vCPU-minutes."]}}